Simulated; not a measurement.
{"formula": "Ag3PoF7", "space_group": "Cm", "property": "effective masses", "method": {"name": "r²SCAN without spin–orbit coupling or phonons, as the bare bands' conductivity masses, averaged over each edge's carriers at 300 K", "program": "The DFT code and BoltzTraP2 26.3.1"}, "notes": ["A carrier's mass is the harmonic mean over directions.", "The distance to the next band is the least at one k-point, among the states within 0.1 eV of the edge.", "Spin–orbit coupling on its heavy atoms can change the masses markedly.", "Values are capped at 50 mₑ. A heavier mass is only rough, and the interpolation's noise can make it far too light.", "Coordinates of k are in the reciprocal axes of the conventional cell.", "The remaining notes are on the crystal's structure and ground state.", "Nearly all the compounds of Po from which the hull is built are copies of like elements' compounds, so a missing competing phase is likelier than usual.", "Without spin–orbit coupling, the gap in r²SCAN of a compound of Pb, Bi or Po can be far wider than the real one, as it is in PbTe and Bi₂Te₃.", "With spin–orbit coupling a gap in r²SCAN is usually too narrow, so it needn't be nearer the real one than the gap without."], "caution": "Some of these results are doubtful; see the notes after them.", "structure": {"cell": {"a": 7.769, "b": 7.873, "c": 6.412, "beta": 119.89}, "sites": [["Ag", "2a", 0, 0, 0], ["Ag", "4b", -0.0246, 0.2131, 0.3699], ["Po", "2a", 0.4283, 0, 0.871], ["F", "2a", 0.0941, 0, 0.6894], ["F", "2a", 0.3548, 0, 0.1741], ["F", "2a", 0.6621, 0, 0.7876], ["F", "4b", 0.1233, 0.3017, 0.1154], ["F", "4b", 0.3324, 0.204, 0.6157]], "relaxed_in": "r²SCAN", "starting_structure": "a guess, made by putting other elements into another crystal's structure, with its cell estimated from like compounds, by learned potentials and a fit to DFT's volumes"}, "values": {"electron_mass_mₑ": 1.8, "electron_masses_by_direction_mₑ": {"along a": 1.2, "along b": 1.3, "normal to the ab plane": "over 50"}, "electron_density_of_states_mass_mₑ": 2.8, "effective_density_of_conduction_states_at_300_K_per_cm3": 1.2e+20, "conduction_bottom_at": "zone-boundary point k = (0, 0, 0.5)", "distance_to_the_next_conduction_band_eV": 1.76, "hole_mass_mₑ": 9.3, "hole_masses_by_direction_mₑ": {"at 9° from a": 4.0, "at 9° from the normal to the ab plane": 20, "along b": 45}, "hole_density_of_states_mass_mₑ": 20, "effective_density_of_valence_states_at_300_K_per_cm3": 2.3e+21, "valence_top_at": "near k = (0.08, 0.37, 0.29)", "distance_to_the_next_valence_band_eV": 0.0}, "ground_state": {"method": "r²SCAN", "program": "dft", "energy_above_hull_meV_per_atom": 0, "magnetic_order": "none"}, "notes_on_the_results": {"notes": ["Electrons, whose edge lies at the zone-boundary point k = (0, 0, 0.5): 1.21 mₑ along a, 1.28 along b and 53 normal to the ab plane, with a harmonic mean of 1.85. Their density-of-states mass, with all bands and valleys, is 2.83 mₑ. At the edge's own wavevector, the next band lies 1.94 eV higher. Among the states within 0.1 eV of the edge, that vertical distance falls to about 1.76 eV.", "The remaining notes are on the crystal's structure and ground state.", "The crystal's relaxation moved far from the starting structure."], "on_the_method": {"known_error": "We have no test on bands as narrow as its holes', whose masses depend strongly on the functional, and whose real carriers often hop as small polarons."}}, "run_times": {"this_property": ["r²SCAN single point with band energies, 2 runs (11 atoms, 60 k-points): 21 s (bands at 1 k-point) and 43 s (bands at 97 k-points) on 4 vCPUs (Intel Xeon).", "r²SCAN single point with band energies, 4 runs (11 atoms, 60 k-points): from 20 s (bands at 285 k-points) to 67 s (bands at 320 k-points) on 16 vCPUs, summing to 2.8 min.", "BoltzTraP2, band interpolation and Boltzmann transport (11 atoms, 6 bands, 601 irreducible k-points): 8 s on 4 vCPUs (AMD EPYC).", "Together these used 50 vCPU-minutes."]}}